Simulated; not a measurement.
{"formula": "SbTeAt", "space_group": "C2/m", "property": "refractive index and optical absorption", "method": {"name": "r²SCAN with spin–orbit coupling, by independent particles, with the shift that would give HSE06's gap without the coupling, and without excitons, local fields or phonons", "program": "dft", "known_error": "In our tests it missed 15 measured gaps of compounds of Tl, Pb or Bi by 0.4 eV on average, mostly too low, and eight refractive indices were 4% too high."}, "notes": ["Each transition is smeared by 0.1 eV, which limits how well an onset is placed.", "Local fields would lower the index and the absorption most for light polarised perpendicular to its chains.", "The remaining notes are on the crystal's structure and ground state.", "Nearly all the compounds of At from which the hull is built are copies of like elements' compounds, so a missing competing phase is likelier than usual.", "Spin–orbit coupling, left out unless a result names it, is strong in At. In our r²SCAN tests it raised four astatides' formation energies by 0.2 eV per At atom, lowered KAtF₄'s by as much, and narrowed the astatides' gaps by up to 0.9 eV.", "The ground state's two gaps alone don't show whether spin–orbit coupling has inverted the bands.", "Without spin–orbit coupling, a narrow gap in r²SCAN+rVV10 of a compound of Sb, Te, Hg or Tl can be too wide as well as too narrow.", "With spin–orbit coupling a gap in r²SCAN+rVV10 is usually too narrow, unless the bands are inverted, so it needn't be nearer the real one than the gap without."], "structure": {"cell": {"a": 14.016, "b": 4.291, "c": 9.506, "beta": 129.27}, "sites": [["Sb", "4i", 0.1331, 0, 0.258], ["Te", "4i", 0.1768, 0, 0.5931], ["At", "4i", 0.4153, 0, 0.1334]], "relaxed_in": "r²SCAN+rVV10", "starting_structure": "a guess, made by putting other elements into another crystal's structure, with its cell estimated from like compounds, by learned potentials and a fit to DFT's volumes"}, "values": {"refractive_index_at_long_wavelengths": 4.3, "electronic_permittivity": 18.5, "refractive_index_at_589_nm": 4.27, "refractive_index_at_589_nm_by_polarisation": {"at 7° from c": 3.69, "along b": 4.31, "nearly perpendicular to the bc plane": 4.76}, "birefringence_at_long_wavelengths": 1.344, "birefringence_at_589_nm": 1.074, "abbe_number": null, "onset_of_direct_absorption_at_1_per_μm_eV": 0.54, "onset_above_band_gap_eV": 0.0, "onset_of_direct_absorption_at_10_per_μm_eV": 1.1, "direct_absorption_at_589_nm_per_μm": 40, "efficiency_of_an_ideal_solar_cell_0.5_μm_thick_by_direct_absorption_percent": 15.5}, "ground_state": {"method": "r²SCAN+rVV10", "program": "dft", "energy_above_hull_meV_per_atom": 0, "magnetic_order": "none"}, "notes_on_the_results": {"notes": ["Every transition is moved up by 0.21 eV, which without the coupling would make the least direct gap 1.24 eV, as in HSE06. The coupling narrows r²SCAN's least direct gap by 0.69 eV, to 0.33 eV, which the shift makes 0.54 eV. The band gap is taken as 0.54 eV too, since the change in r²SCAN's would leave the one in HSE06 at 0.56 eV, above that direct gap.", "Some polarisation reaches 1 per μm at 0.54 eV, and at 0.95 eV all of them do, a spread of 0.40 eV. The first polarisation lies at 55° from a and the last at 18° from c, 88° apart. In between, the strongest absorption falls back to 0.52 per μm, at 0.68 eV.", "Up to 8 eV, the mean ε₂, smoothed by 0.1 eV, has a peak of 19 at 2.4 eV.", "Light of 589 nm lies above the direct gap, so the index there is the real part of a complex one, which we haven't tested and which can change fast with the wavelength. The mean index doesn't rise from 656 nm to 486, where it is 4.29 and 3.75, so it has no Abbe number.", "Sunlight (AM1.5G) offers 65.2 mA/cm² above the band gap of 0.54 eV, of which a film 500 nm thick on a mirror, with no reflection at its front, absorbs 60.5. With only the radiative loss of a perfect absorber with that gap, a film's efficiency would be 15.5%.", "Without the coupling, by the same functional and shift, absorption would reach 1 per μm at 1.34 eV, which is 0.29 eV above its band gap of 1.05 eV; the spread between polarisations would be 0.23 eV; at 589 nm the absorption would be 27 per μm and the index 4.60; a film's efficiency would be 24.8%.", "HSE06's own gap with the coupling is 0.43 eV, where this spectrum takes 0.54."]}, "run_times": {"this_property": ["r²SCAN single point, 2 runs (6 atoms): 11 s (48 k-points) and 28 s (200 k-points) on 4 vCPUs (Intel Xeon).", "r²SCAN single point with band energies (6 atoms, 120 k-points, bands at 170 k-points): 14 s on 16 vCPUs (Intel Xeon).", "r²SCAN single point with band energies (6 atoms, 120 k-points, bands at 69 k-points): 36 s on 4 vCPUs (Intel Xeon).", "HSE06 single point with band energies (6 atoms, 81 k-points, bands at 10 k-points): 79 s on 16 vCPUs (Intel Xeon).", "r²SCAN+SOC single point with band energies (6 atoms, 81 k-points, with a search for the band edges over many further k-points): 4.9 min on 16 vCPUs (Intel Xeon).", "r²SCAN+SOC ground state and band symmetries (6 atoms, 6×6×6 k-mesh): 70 s on 16 vCPUs (Intel Xeon).", "r²SCAN+SOC single point with independent-particle optics (6 atoms, 192 k-points, 1,536-point k-mesh for the optics, 76 empty bands): 32 min on 16 vCPUs (Intel Xeon).", "r²SCAN single point with independent-particle optics (6 atoms, 192 k-points, 1,536-point k-mesh for the optics, 38 empty bands): 98 s on 16 vCPUs (Intel Xeon).", "r²SCAN single point with independent-particle optics (6 atoms, 160 k-points, 38 empty bands, k·p interpolation between the k-points): 13 min on 4 vCPUs (Intel Xeon).", "Together these used 12 vCPU-hours."]}}